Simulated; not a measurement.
{"material": "ScAu on AlGaSb₂(001)", "family": "metallic compounds on III–V and II–VI semiconductors", "design": {"semiconductor": "AlGaSb2", "face": "(001)", "contact": "ScAu"}, "name": "ScAu on AlGaSb₂(001)", "semiconductor": "AlGaSb2", "semiconductor_face": "(001)", "contact": "ScAu", "contact_structure": "relaxed from COD 1510291", "contact_space_group": "Pm-3m", "spin": "none, so any magnetic order is left out", "terminating_element": null, "segregated_element": null, "method": "Periodic cells of alternating semiconductor and contact, each with two interfaces and its own orientation of the contact, which takes the strain. The learned potential PET-MAD chose each cell's endings and arrangement. Our DFT code then relaxed all but the semiconductor's middle in r²SCAN (PAW, 480 eV). A barrier joins r²SCAN's Fermi level to the bulk's HSE06 band edges through the electrostatic potential in that middle, with spin–orbit coupling in the valence edge. It and the interface energy are means of the cell's two interfaces. The interface energy is against the bulk semiconductor and the strained contact, whose strain energy is the learned potential's, at the chemical potentials given, which are in the middle of any range that is left free, and against the pure element for any added atoms. That with no reservoir has each cell at the potentials that favour it least, of those that the two crystals allow with the difference between the two mixed elements held as given. A relaxation has settled once its forces are under 0.12 eV/Å and the next step promises under 0.03 eV, or once they are under 0.35 eV/Å and two steps have gained under 0.03 eV.", "check_against_measurements": {"summary": "This method failed its comparison with measurements on such contacts. Against 47 published barriers of cleanly laid contacts on III–V crystals, nearly all pure metals and two on an antimony-covered face, it was 0.30 eV off (root mean square), and 0.19 eV too low on average. The difference between two contacts on one crystal was 0.22 eV off, which is worse than the 0.17 eV of predicting none, though the difference between two semiconductors under one metal did beat that. These compounds, the ordered alloys and interface energies are unchecked. So these values are this method's, and aren't known to be a real contact's.", "properties": {}}, "notes": ["every interface is clean and at 0 K; the search lets the outer 3 to 4 Å of each crystal mix, which for a reactive metal can take up most or all of the contact, as that may be only 11 Å thick", "the search is short and can miss the lowest arrangement, and the barriers have no image lowering or band bending", "the k-mesh is shifted to leave out the zone's centre, so states at a band's very edge aren't sampled; a negative barrier means that the Fermi level lies in the band, and its size is rough", "VASP supplied the band edges' small steps from the k-mesh to the true extrema, and the spin–orbit shift", "the two mixed elements' chemical potentials differ as the energies of formation of AlSb and GaSb do, or as nearly as the contact allows", "AlGaSb₂ is an ordered crystal, which stands for the alloy with equal parts", "a parent compound's calculated gap is 0.2 to 0.4 eV too narrow, so this crystal's is probably narrower than the real alloy's"], "caution": "Some of these results are doubtful; see the notes after them.", "electron_barrier_eV": 0.41, "hole_barrier_eV": 0.44, "hse06_band_gap_eV": 0.85, "interface_energy_J_per_m2": 0.3, "interface_energy_with_no_reservoir_J_per_m2": 0.81, "values_are": "means over the cells", "cells_without_a_result": 0, "barrier_standard_error_eV": 0.07, "barrier_standard_error_is": "from the 0.14 eV by which such a contact's cells usually scatter", "chemical_potentials_against_the_elements_eV": {"Al": -0.3, "Ga": -0.23, "Sb": -0.23, "Sc": -0.88, "Au": -0.88}, "cells": [{"contact_face": "(100)", "contact_strains_percent": [1.8, 1.8], "area_angstrom2": 95.0, "formula": "Al21Au32Ga20Sb47Sc41", "electron_barrier_eV": 0.48, "hole_barrier_eV": 0.37, "interface_energy_J_per_m2": 0.28, "k_mesh": [4, 4, 1], "largest_force_eV_per_angstrom": 0.095, "relaxation_settled": true, "thickest_mixed_layer_angstrom": 4.1, "contact_atoms": 73, "contact_atoms_over_3.6_angstrom_from_the_semiconductors": 47, "structure_from_the_learned_potential": {"lattice_angstrom": [[4.358, 8.716, 0.0], [-8.716, 4.358, 0.0], [2.338, -3.593, 42.165]], "species": ["Au", "Au", "Au", "Au", "Au", "Au", "Au", "Au", "Sc", "Sc", "Sc", "Sc", "Sc", "Sc", "Sc", "Sc", "Sb", "Sb", "Sb", "Sb", "Sb", "Sb", "Sb", "Al", "Al", "Al", "Al", "Al", "Sb", "Sb", "Sb", "Sb", "Sb", "Ga", "Ga", "Ga", "Ga", "Ga", "Sb", "Sb", "Sb", "Sb", "Sb", "Al", "Al", "Al", "Al", "Al", "Sb", "Sb", "Sb", "Sb", "Sb", "Ga", "Ga", "Ga", "Ga", "Ga", "Sb", "Sb", "Sb", "Sb", "Sb", "Al", "Al", "Al", "Al", "Al", "Sb", "Sb", "Sb", "Sb", "Sb", "Ga", "Ga", "Ga", "Ga", "Ga", "Sb", "Sb", "Sb", "Sb", "Sb", "Al", "Al", "Al", "Al", "Al", "Sb", "Sb", "Sb", "Sb", "Sb", "Sc", "Ga", "Al", "Ga", "Sc", "Sb", "Ga", "Sb", "Ga", "Sb", "Ga", "Sb", "Sc", "Sc", "Sc", "Sc", "Sc", "Sb", "Sc", "Sc", "Au", "Au", "Au", "Au", "Au", "Au", "Au", "Au", "Sc", "Sc", "Sc", "Sc", "Sc", "Sc", "Sc", "Sc", "Au", "Au", "Au", "Au", "Au", "Au", "Au", "Au", "Sc", "Sc", "Sc", "Sc", "Sc", "Sc", "Sc", "Sc", "Au", "Au", "Au", "Au", "Au", "Au", "Au", "Au", "Sc", "Sc", "Sc", "Sc", "Sc", "Sc", "Sc", "Sc"], "cartesian_positions_angstrom": [[-7.722, 5.358, -16.504], [-3.291, 3.246, -16.531], [-0.118, 3.965, -16.43], [-2.203, 10.578, -16.346], [-1.132, 7.703, -16.294], [2.092, 8.481, -16.33], [-5.681, 9.883, -16.22], [-4.423, 6.29, -16.312], [-2.107, 5.391, -14.86], [-5.339, 4.116, -14.742], [-6.686, 7.339, -14.69], [-3.7, 8.607, -14.691], [-4.413, 11.924, -14.542], [0.075, 9.664, -14.469], [-1.036, 1.921, -14.473], [1.024, 6.41, -14.32], [-1.569, 7.549, -13.07], [-2.267, 10.684, -12.939], [-3.136, 3.488, -12.947], [-7.228, 5.097, -12.845], [-0.101, 4.161, -12.71], [2.182, 8.555, -12.538], [-5.752, 8.866, -12.384], [-2.305, 2.004, -10.859], [-6.562, 6.731, -10.831], [2.273, 6.551, -10.749], [-2.144, 7.51, -10.438], [-2.221, 10.08, -10.346], [-0.065, 2.239, -9.326], [-4.365, 6.498, -9.305], [0.032, 6.519, -9.264], [0.014, 10.833, -9.159], [-4.369, 10.965, -9.117], [-4.345, 4.356, -7.703], [-4.397, 8.682, -7.709], [-0.002, 0.106, -7.68], [-0.016, 4.364, -7.704], [0.039, 8.653, -7.663], [-6.537, 4.358, -6.152], [2.179, 4.358, -6.152], [2.179, 8.716, -6.152], [-2.179, 4.358, -6.152], [-2.179, 8.716, -6.152], [-2.179, 10.896, -4.608], [-6.537, 6.537, -4.608], [2.179, 6.537, -4.608], [-2.179, 2.179, -4.608], [-2.179, 6.537, -4.608], [-4.358, 2.179, -3.064], [-4.358, 6.537, -3.064], [-4.358, 10.896, -3.064], [0.0, 2.179, -3.064], [0.0, 6.537, -3.064], [-4.358, 4.358, -1.532], [-4.358, 8.716, -1.532], [0.0, 0.0, -1.532], [0.0, 4.358, -1.532], [0.0, 8.716, -1.532], [-6.537, 4.358, 0.0], [2.179, 4.358, 0.0], [2.179, 8.716, 0.0], [-2.179, 4.358, 0.0], [-2.179, 8.716, 0.0], [-2.179, 10.896, 1.544], [-6.537, 6.537, 1.544], [2.179, 6.537, 1.544], [-2.179, 2.179, 1.544], [-2.179, 6.537, 1.544], [-4.358, 2.179, 3.088], [-4.358, 6.537, 3.088], [-4.358, 10.896, 3.088], [0.0, 2.179, 3.088], [0.0, 6.537, 3.088], [-4.358, 4.358, 4.62], [-4.358, 8.716, 4.62], [0.0, 0.0, 4.62], [0.0, 4.358, 4.62], [0.0, 8.716, 4.62], [-6.537, 4.358, 6.152], [2.179, 4.358, 6.152], [2.179, 8.716, 6.152], [-2.179, 4.358, 6.152], [-2.179, 8.716, 6.152], [-2.275, 10.882, 7.619], [-6.387, 6.534, 7.706], [2.134, 6.51, 7.761], [-2.296, 2.193, 7.607], [-2.245, 6.586, 7.772], [-0.127, 10.835, 9.129], [-0.014, 2.041, 9.059], [-4.359, 10.703, 9.255], [-4.32, 6.801, 9.435], [-0.058, 6.641, 9.424], [1.882, 9.05, 10.193], [-0.223, 4.186, 10.546], [-4.307, 4.387, 10.58], [-3.96, 12.924, 10.639], [-4.047, 9.059, 11.696], [-2.324, 2.987, 11.832], [-6.35, 4.423, 12.062], [1.838, 4.388, 12.142], [0.423, 7.236, 12.327], [-1.334, 10.314, 12.494], [3.18, 7.799, 12.4], [-3.272, 6.44, 12.9], [-4.326, 3.948, 13.837], [-0.76, 4.619, 13.879], [1.406, 9.516, 13.913], [-6.01, 6.871, 14.202], [-3.362, 11.787, 14.217], [-0.102, 1.587, 14.211], [2.378, 6.061, 14.348], [-1.705, 8.201, 14.405], [-4.107, 9.19, 15.705], [-3.31, 6.114, 15.817], [0.27, 7.063, 15.987], [-0.953, 10.626, 15.741], [-2.302, 2.928, 15.913], [-6.176, 4.776, 16.068], [3.218, 8.088, 16.127], [1.278, 4.149, 16.145], [-4.193, 3.904, 17.6], [1.054, 9.362, 17.465], [0.168, 1.725, 17.296], [-3.159, 11.388, 17.51], [-2.067, 8.236, 17.583], [-1.088, 5.053, 17.443], [2.373, 6.067, 17.729], [-5.296, 7.17, 17.538], [-3.142, 6.206, 19.369], [-1.906, 2.702, 19.031], [1.047, 3.87, 19.167], [-6.544, 4.935, 19.135], [-1.067, 10.436, 19.306], [0.063, 7.08, 19.246], [3.422, 8.464, 19.121], [-4.165, 9.237, 19.312], [-4.23, 3.906, 20.84], [1.197, 9.347, 20.784], [0.117, 1.734, 20.841], [-3.235, 11.528, 20.861], [-2.02, 8.273, 20.984], [-1.055, 4.922, 20.86], [2.324, 6.082, 20.873], [-5.425, 7.118, 20.872], [-3.269, 6.168, 22.608], [-2.145, 2.68, 22.583], [1.196, 4.02, 22.472], [-6.377, 4.866, 22.534], [-0.965, 10.568, 22.512], [0.144, 7.042, 22.494], [3.316, 8.327, 22.483], [-4.307, 9.155, 22.59], [-4.181, 3.954, 24.209], [1.11, 9.278, 24.149], [0.127, 1.748, 24.091], [-3.225, 11.42, 24.159], [-2.056, 8.201, 24.26], [-1.016, 4.944, 24.177], [2.32, 6.095, 24.215], [-5.49, 7.125, 24.306]]}, "structure_relaxed_in_r2scan": {"lattice_angstrom": [[4.358, 8.716, 0.0], [-8.716, 4.358, 0.0], [2.349, -3.604, 42.103]], "species": ["Au", "Au", "Au", "Au", "Au", "Au", "Au", "Au", "Sc", "Sc", "Sc", "Sc", "Sc", "Sc", "Sc", "Sc", "Sb", "Sb", "Sb", "Sb", "Sb", "Sb", "Sb", "Al", "Al", "Al", "Al", "Al", "Sb", "Sb", "Sb", "Sb", "Sb", "Ga", "Ga", "Ga", "Ga", "Ga", "Sb", "Sb", "Sb", "Sb", "Sb", "Al", "Al", "Al", "Al", "Al", "Sb", "Sb", "Sb", "Sb", "Sb", "Ga", "Ga", "Ga", "Ga", "Ga", "Sb", "Sb", "Sb", "Sb", "Sb", "Al", "Al", "Al", "Al", "Al", "Sb", "Sb", "Sb", "Sb", "Sb", "Ga", "Ga", "Ga", "Ga", "Ga", "Sb", "Sb", "Sb", "Sb", "Sb", "Al", "Al", "Al", "Al", "Al", "Sb", "Sb", "Sb", "Sb", "Sb", "Sc", "Ga", "Al", "Ga", "Sc", "Sb", "Ga", "Sb", "Ga", "Sb", "Ga", "Sb", "Sc", "Sc", "Sc", "Sc", "Sc", "Sb", "Sc", "Sc", "Au", "Au", "Au", "Au", "Au", "Au", "Au", "Au", "Sc", "Sc", "Sc", "Sc", "Sc", "Sc", "Sc", "Sc", "Au", "Au", "Au", "Au", "Au", "Au", "Au", "Au", "Sc", "Sc", "Sc", "Sc", "Sc", "Sc", "Sc", "Sc", "Au", "Au", "Au", "Au", "Au", "Au", "Au", "Au", "Sc", "Sc", "Sc", "Sc", "Sc", "Sc", "Sc", "Sc"], "cartesian_positions_angstrom": [[-7.766, 5.386, -16.481], [-3.32, 3.259, -16.497], [-0.141, 3.974, -16.4], [-2.235, 10.556, -16.273], [-1.156, 7.719, -16.248], [2.094, 8.468, -16.322], [-5.596, 9.905, -16.244], [-4.435, 6.283, -16.285], [-2.134, 5.356, -14.855], [-5.349, 4.15, -14.712], [-6.725, 7.369, -14.685], [-3.706, 8.542, -14.67], [-4.431, 11.925, -14.532], [0.104, 9.697, -14.467], [-1.062, 1.949, -14.446], [1.059, 6.4, -14.334], [-1.5, 7.515, -13.092], [-2.269, 10.637, -13.016], [-3.157, 3.519, -12.873], [-7.293, 5.156, -12.888], [-0.148, 4.21, -12.699], [2.181, 8.553, -12.528], [-5.733, 8.842, -12.372], [-2.274, 2.009, -10.839], [-6.577, 6.717, -10.845], [2.272, 6.524, -10.765], [-2.129, 7.506, -10.462], [-2.208, 10.09, -10.381], [-0.053, 2.237, -9.296], [-4.358, 6.498, -9.325], [0.04, 6.523, -9.258], [0.017, 10.84, -9.164], [-4.361, 10.96, -9.135], [-4.346, 4.361, -7.704], [-4.396, 8.683, -7.709], [0.004, 0.089, -7.675], [-0.017, 4.369, -7.691], [0.038, 8.664, -7.658], [-6.537, 4.358, -6.152], [2.179, 4.358, -6.152], [2.179, 8.716, -6.152], [-2.179, 4.358, -6.152], [-2.179, 8.716, -6.152], [-2.179, 10.896, -4.608], [-6.537, 6.537, -4.608], [2.179, 6.537, -4.608], [-2.179, 2.179, -4.608], [-2.179, 6.537, -4.608], [-4.358, 2.179, -3.064], [-4.358, 6.537, -3.064], [-4.358, 10.896, -3.064], [0.0, 2.179, -3.064], [0.0, 6.537, -3.064], [-4.358, 4.358, -1.532], [-4.358, 8.716, -1.532], [0.0, 0.0, -1.532], [0.0, 4.358, -1.532], [0.0, 8.716, -1.532], [-6.537, 4.358, 0.0], [2.179, 4.358, 0.0], [2.179, 8.716, 0.0], [-2.179, 4.358, 0.0], [-2.179, 8.716, 0.0], [-2.179, 10.896, 1.544], [-6.537, 6.537, 1.544], [2.179, 6.537, 1.544], [-2.179, 2.179, 1.544], [-2.179, 6.537, 1.544], [-4.358, 2.179, 3.088], [-4.358, 6.537, 3.088], [-4.358, 10.896, 3.088], [0.0, 2.179, 3.088], [0.0, 6.537, 3.088], [-4.358, 4.358, 4.62], [-4.358, 8.716, 4.62], [0.0, 0.0, 4.62], [0.0, 4.358, 4.62], [0.0, 8.716, 4.62], [-6.537, 4.358, 6.152], [2.179, 4.358, 6.152], [2.179, 8.716, 6.152], [-2.179, 4.358, 6.152], [-2.179, 8.716, 6.152], [-2.265, 10.88, 7.622], [-6.383, 6.527, 7.713], [2.146, 6.508, 7.767], [-2.287, 2.193, 7.599], [-2.246, 6.585, 7.775], [-0.111, 10.841, 9.118], [-0.014, 2.038, 9.074], [-4.352, 10.722, 9.271], [-4.319, 6.793, 9.446], [-0.059, 6.657, 9.445], [1.857, 9.029, 10.201], [-0.233, 4.202, 10.547], [-4.322, 4.37, 10.604], [-3.987, 12.956, 10.683], [-4.044, 9.084, 11.747], [-2.305, 3.0, 11.845], [-6.36, 4.382, 12.106], [1.846, 4.368, 12.132], [0.404, 7.22, 12.409], [-1.304, 10.28, 12.542], [3.165, 7.773, 12.4], [-3.238, 6.429, 12.903], [-4.303, 3.942, 13.85], [-0.753, 4.618, 13.887], [1.438, 9.559, 13.924], [-5.957, 6.927, 14.238], [-3.374, 11.799, 14.253], [-0.06, 1.649, 14.264], [2.359, 6.061, 14.366], [-1.757, 8.208, 14.474], [-4.139, 9.16, 15.668], [-3.324, 6.081, 15.801], [0.269, 7.079, 16.018], [-0.919, 10.658, 15.711], [-2.264, 2.901, 15.949], [-6.178, 4.789, 16.067], [3.219, 8.1, 16.113], [1.276, 4.144, 16.16], [-4.194, 3.896, 17.587], [1.049, 9.372, 17.474], [0.189, 1.729, 17.341], [-3.158, 11.384, 17.506], [-2.066, 8.246, 17.609], [-1.086, 5.061, 17.445], [2.384, 6.07, 17.705], [-5.29, 7.166, 17.546], [-3.154, 6.2, 19.357], [-1.913, 2.706, 19.014], [1.056, 3.902, 19.19], [-6.524, 4.921, 19.173], [-1.049, 10.453, 19.33], [0.101, 7.064, 19.254], [3.398, 8.475, 19.13], [-4.183, 9.223, 19.317], [-4.222, 3.9, 20.837], [1.197, 9.349, 20.797], [0.104, 1.732, 20.836], [-3.242, 11.52, 20.848], [-2.021, 8.264, 20.957], [-1.059, 4.923, 20.85], [2.332, 6.088, 20.876], [-5.428, 7.115, 20.877], [-3.271, 6.166, 22.612], [-2.153, 2.711, 22.6], [1.184, 4.006, 22.432], [-6.381, 4.859, 22.485], [-0.994, 10.553, 22.475], [0.142, 7.051, 22.448], [3.331, 8.31, 22.484], [-4.293, 9.179, 22.579], [-4.199, 3.942, 24.173], [1.106, 9.274, 24.132], [0.127, 1.761, 24.076], [-3.247, 11.427, 24.147], [-2.034, 8.226, 24.218], [-1.026, 4.958, 24.153], [2.303, 6.091, 24.205], [-5.485, 7.118, 24.284]]}}, {"contact_face": "(110)", "contact_strains_percent": [1.8, -4.0], "area_angstrom2": 95.0, "formula": "Al20Au35Ga21Sb45Sc39", "electron_barrier_eV": 0.36, "hole_barrier_eV": 0.49, "interface_energy_J_per_m2": 0.3, "rough_electron_barriers_at_the_semiconductors_upper_and_lower_faces_from_the_field_in_its_middle_eV": [0.42, 0.29], "k_mesh": [4, 4, 1], "largest_force_eV_per_angstrom": 0.065, "relaxation_settled": true, "thickest_mixed_layer_angstrom": 3.5, "contact_atoms": 74, "contact_atoms_over_3.6_angstrom_from_the_semiconductors": 42, "structure_from_the_learned_potential": {"lattice_angstrom": [[4.358, 8.716, 0.0], [-8.716, 4.358, 0.0], [-2.003, 1.174, 41.693]], "species": ["Au", "Sc", "Sc", "Sc", "Au", "Au", "Sc", "Sc", "Au", "Sc", "Au", "Au", "Au", "Au", "Au", "Au", "Au", "Sc", "Au", "Sc", "Sc", "Sc", "Sc", "Al", "Sc", "Sb", "Sb", "Sc", "Sb", "Sc", "Sb", "Sb", "Al", "Al", "Al", "Al", "Sb", "Sb", "Sb", "Sb", "Sb", "Ga", "Ga", "Ga", "Ga", "Ga", "Sb", "Sb", "Sb", "Sb", "Sb", "Al", "Al", "Al", "Al", "Al", "Sb", "Sb", "Sb", "Sb", "Sb", "Ga", "Ga", "Ga", "Ga", "Ga", "Sb", "Sb", "Sb", "Sb", "Sb", "Al", "Al", "Al", "Al", "Al", "Sb", "Sb", "Sb", "Sb", "Sb", "Ga", "Ga", "Ga", "Ga", "Ga", "Sb", "Sb", "Sb", "Sb", "Sb", "Al", "Al", "Al", "Al", "Al", "Sb", "Sb", "Sb", "Sb", "Sb", "Ga", "Ga", "Ga", "Ga", "Sc", "Sb", "Sb", "Sc", "Sb", "Sb", "Sc", "Ga", "Sc", "Sb", "Sc", "Sc", "Sc", "Au", "Au", "Au", "Au", "Au", "Ga", "Au", "Au", "Sc", "Au", "Sc", "Sc", "Au", "Sc", "Sc", "Sc", "Au", "Au", "Sc", "Au", "Sc", "Au", "Sc", "Au", "Sc", "Au", "Sc", "Au", "Sc", "Au", "Sc", "Au", "Sc", "Au", "Sc", "Au", "Sc", "Au", "Sc", "Au", "Sc", "Au"], "cartesian_positions_angstrom": [[3.069, 7.329, -17.66], [0.643, 5.756, -17.392], [-4.388, 2.847, -17.324], [-2.291, 7.152, -17.332], [-4.928, 5.76, -17.34], [-2.451, 9.991, -17.454], [-1.449, 1.445, -17.315], [-5.072, 8.77, -17.158], [1.066, 2.902, -17.189], [-7.451, 4.208, -17.147], [0.261, 8.663, -17.233], [-1.744, 4.298, -17.068], [-4.122, 10.857, -15.229], [-3.021, 2.016, -15.116], [-0.674, 6.498, -15.101], [-5.739, 3.546, -15.025], [1.92, 4.979, -15.018], [1.983, 7.832, -15.072], [-3.69, 7.852, -14.837], [-3.344, 5.004, -14.853], [-6.265, 6.467, -14.768], [-1.229, 9.34, -14.801], [-0.438, 3.443, -14.564], [-8.463, 4.61, -14.203], [-4.635, 10.588, -12.489], [2.266, 8.801, -12.426], [1.98, 4.096, -12.34], [0.202, 6.526, -12.366], [-6.385, 4.318, -12.293], [-4.349, 6.683, -12.173], [-2.139, 4.542, -12.22], [-2.168, 8.704, -12.084], [-2.177, 2.247, -10.809], [-6.781, 6.401, -10.61], [-2.164, 10.931, -10.54], [-2.067, 6.567, -10.309], [-4.573, 10.921, -9.413], [0.344, 6.55, -9.314], [-4.286, 2.157, -9.189], [-4.465, 6.554, -9.107], [-0.146, 2.171, -9.086], [-4.354, 4.313, -7.646], [-4.362, 8.862, -7.709], [-0.022, -0.103, -7.703], [0.008, 4.444, -7.69], [0.013, 8.658, -7.692], [-6.537, 4.358, -6.152], [2.179, 4.358, -6.152], [2.179, 8.716, -6.152], [-2.179, 4.358, -6.152], [-2.179, 8.716, -6.152], [-2.179, 10.896, -4.608], [-6.537, 6.537, -4.608], [2.179, 6.537, -4.608], [-2.179, 2.179, -4.608], [-2.179, 6.537, -4.608], [-4.358, 2.179, -3.064], [-4.358, 6.537, -3.064], [-4.358, 10.896, -3.064], [0.0, 2.179, -3.064], [0.0, 6.537, -3.064], [-4.358, 4.358, -1.532], [-4.358, 8.716, -1.532], [0.0, 0.0, -1.532], [0.0, 4.358, -1.532], [0.0, 8.716, -1.532], [-6.537, 4.358, 0.0], [2.179, 4.358, 0.0], [2.179, 8.716, 0.0], [-2.179, 4.358, 0.0], [-2.179, 8.716, 0.0], [-2.179, 10.896, 1.544], [-6.537, 6.537, 1.544], [2.179, 6.537, 1.544], [-2.179, 2.179, 1.544], [-2.179, 6.537, 1.544], [-4.358, 2.179, 3.088], [-4.358, 6.537, 3.088], [-4.358, 10.896, 3.088], [0.0, 2.179, 3.088], [0.0, 6.537, 3.088], [-4.358, 4.358, 4.62], [-4.358, 8.716, 4.62], [0.0, 0.0, 4.62], [0.0, 4.358, 4.62], [0.0, 8.716, 4.62], [-6.537, 4.358, 6.152], [2.179, 4.358, 6.152], [2.179, 8.716, 6.152], [-2.179, 4.358, 6.152], [-2.179, 8.716, 6.152], [-2.138, 10.89, 7.718], [-6.571, 6.53, 7.676], [2.089, 6.524, 7.67], [-2.178, 2.186, 7.668], [-2.046, 6.556, 7.71], [-4.33, 6.588, 9.107], [-4.43, 10.973, 9.151], [0.062, 10.616, 9.24], [-0.019, 2.125, 9.241], [0.054, 6.746, 9.393], [-4.335, 4.204, 10.411], [-0.036, 4.445, 10.647], [-4.534, 8.828, 10.648], [3.547, 8.616, 10.807], [0.53, 8.786, 11.551], [-6.795, 4.25, 11.762], [-2.367, 8.512, 12.211], [-4.639, 6.295, 12.218], [-2.22, 4.294, 12.318], [2.13, 4.372, 12.426], [0.043, 2.125, 12.455], [-0.958, 10.942, 12.704], [-1.546, 6.636, 14.296], [1.024, 8.123, 14.392], [-3.16, 2.449, 14.511], [-4.427, 8.654, 14.596], [-6.605, 4.155, 14.662], [-6.731, 7.055, 14.792], [-4.686, 11.486, 14.684], [-0.71, 4.044, 14.894], [-4.113, 5.543, 14.902], [-1.76, 9.718, 14.899], [-0.442, 1.232, 15.084], [-2.775, 7.622, 16.802], [-4.858, 3.233, 16.742], [2.593, 7.65, 16.918], [0.05, 6.14, 16.992], [-0.261, 9.052, 17.07], [-2.456, 4.739, 17.087], [-5.735, 9.05, 17.18], [-3.178, 10.57, 17.052], [-5.362, 6.162, 17.183], [0.5, 3.252, 17.177], [-2.103, 1.832, 17.26], [-7.87, 4.671, 17.364], [-3.606, 2.582, 19.456], [-1.07, 3.957, 19.512], [-1.344, 6.886, 19.409], [1.286, 8.432, 19.476], [-6.433, 3.993, 19.587], [-3.913, 5.482, 19.657], [-4.274, 8.381, 19.453], [-1.784, 9.802, 19.478], [-0.602, 1.11, 19.614], [-6.776, 6.962, 19.635], [1.486, 5.505, 19.512], [-4.708, 11.286, 19.383], [-0.332, 9.064, 21.807], [-2.142, 1.776, 21.898], [-2.423, 4.735, 21.988], [0.176, 6.14, 22.079], [-3.169, 10.527, 21.905], [-4.938, 3.238, 21.923], [-5.35, 6.16, 22.044], [-2.854, 7.613, 21.776], [2.678, 7.6, 21.918], [-7.954, 4.796, 22.099], [0.398, 3.297, 22.029], [-5.765, 9.045, 21.946]]}, "structure_relaxed_in_r2scan": {"lattice_angstrom": [[4.358, 8.716, 0.0], [-8.716, 4.358, 0.0], [-1.974, 1.194, 41.655]], "species": ["Au", "Sc", "Sc", "Sc", "Au", "Au", "Sc", "Sc", "Au", "Sc", "Au", "Au", "Au", "Au", "Au", "Au", "Au", "Sc", "Au", "Sc", "Sc", "Sc", "Sc", "Al", "Sc", "Sb", "Sb", "Sc", "Sb", "Sc", "Sb", "Sb", "Al", "Al", "Al", "Al", "Sb", "Sb", "Sb", "Sb", "Sb", "Ga", "Ga", "Ga", "Ga", "Ga", "Sb", "Sb", "Sb", "Sb", "Sb", "Al", "Al", "Al", "Al", "Al", "Sb", "Sb", "Sb", "Sb", "Sb", "Ga", "Ga", "Ga", "Ga", "Ga", "Sb", "Sb", "Sb", "Sb", "Sb", "Al", "Al", "Al", "Al", "Al", "Sb", "Sb", "Sb", "Sb", "Sb", "Ga", "Ga", "Ga", "Ga", "Ga", "Sb", "Sb", "Sb", "Sb", "Sb", "Al", "Al", "Al", "Al", "Al", "Sb", "Sb", "Sb", "Sb", "Sb", "Ga", "Ga", "Ga", "Ga", "Sc", "Sb", "Sb", "Sc", "Sb", "Sb", "Sc", "Ga", "Sc", "Sb", "Sc", "Sc", "Sc", "Au", "Au", "Au", "Au", "Au", "Ga", "Au", "Au", "Sc", "Au", "Sc", "Sc", "Au", "Sc", "Sc", "Sc", "Au", "Au", "Sc", "Au", "Sc", "Au", "Sc", "Au", "Sc", "Au", "Sc", "Au", "Sc", "Au", "Sc", "Au", "Sc", "Au", "Sc", "Au", "Sc", "Au", "Sc", "Au", "Sc", "Au"], "cartesian_positions_angstrom": [[3.07, 7.34, -17.65], [0.646, 5.744, -17.372], [-4.391, 2.832, -17.326], [-2.294, 7.123, -17.326], [-4.963, 5.727, -17.345], [-2.463, 9.974, -17.41], [-1.468, 1.457, -17.342], [-5.072, 8.75, -17.163], [1.051, 2.899, -17.182], [-7.457, 4.226, -17.155], [0.255, 8.65, -17.244], [-1.724, 4.292, -17.022], [-4.134, 10.879, -15.204], [-3.019, 2.018, -15.11], [-0.662, 6.525, -15.076], [-5.749, 3.526, -15.051], [1.954, 4.985, -14.99], [1.971, 7.834, -15.095], [-3.683, 7.836, -14.83], [-3.384, 4.999, -14.897], [-6.281, 6.471, -14.807], [-1.197, 9.318, -14.815], [-0.441, 3.439, -14.586], [-8.483, 4.632, -14.155], [-4.63, 10.605, -12.495], [2.247, 8.761, -12.412], [1.975, 4.124, -12.308], [0.193, 6.505, -12.389], [-6.399, 4.333, -12.31], [-4.348, 6.697, -12.198], [-2.178, 4.526, -12.247], [-2.184, 8.728, -12.099], [-2.179, 2.22, -10.83], [-6.763, 6.402, -10.61], [-2.142, 10.943, -10.544], [-2.078, 6.575, -10.347], [-4.552, 10.934, -9.396], [0.318, 6.551, -9.3], [-4.275, 2.159, -9.175], [-4.445, 6.557, -9.107], [-0.142, 2.171, -9.096], [-4.352, 4.318, -7.647], [-4.352, 8.864, -7.716], [-0.018, -0.092, -7.701], [0.004, 4.439, -7.695], [0.007, 8.66, -7.689], [-6.537, 4.358, -6.152], [2.179, 4.358, -6.152], [2.179, 8.716, -6.152], [-2.179, 4.358, -6.152], [-2.179, 8.716, -6.152], [-2.179, 10.896, -4.608], [-6.537, 6.537, -4.608], [2.179, 6.537, -4.608], [-2.179, 2.179, -4.608], [-2.179, 6.537, -4.608], [-4.358, 2.179, -3.064], [-4.358, 6.537, -3.064], [-4.358, 10.896, -3.064], [0.0, 2.179, -3.064], [0.0, 6.537, -3.064], [-4.358, 4.358, -1.532], [-4.358, 8.716, -1.532], [0.0, 0.0, -1.532], [0.0, 4.358, -1.532], [0.0, 8.716, -1.532], [-6.537, 4.358, 0.0], [2.179, 4.358, 0.0], [2.179, 8.716, 0.0], [-2.179, 4.358, 0.0], [-2.179, 8.716, 0.0], [-2.179, 10.896, 1.544], [-6.537, 6.537, 1.544], [2.179, 6.537, 1.544], [-2.179, 2.179, 1.544], [-2.179, 6.537, 1.544], [-4.358, 2.179, 3.088], [-4.358, 6.537, 3.088], [-4.358, 10.896, 3.088], [0.0, 2.179, 3.088], [0.0, 6.537, 3.088], [-4.358, 4.358, 4.62], [-4.358, 8.716, 4.62], [0.0, 0.0, 4.62], [0.0, 4.358, 4.62], [0.0, 8.716, 4.62], [-6.537, 4.358, 6.152], [2.179, 4.358, 6.152], [2.179, 8.716, 6.152], [-2.179, 4.358, 6.152], [-2.179, 8.716, 6.152], [-2.136, 10.89, 7.721], [-6.569, 6.536, 7.673], [2.104, 6.521, 7.684], [-2.182, 2.188, 7.676], [-2.047, 6.556, 7.713], [-4.327, 6.621, 9.1], [-4.416, 10.974, 9.171], [0.058, 10.657, 9.261], [-0.014, 2.134, 9.22], [0.052, 6.733, 9.396], [-4.339, 4.263, 10.41], [-0.063, 4.426, 10.649], [-4.554, 8.82, 10.665], [3.58, 8.642, 10.809], [0.509, 8.796, 11.568], [-6.798, 4.269, 11.774], [-2.387, 8.46, 12.261], [-4.664, 6.294, 12.275], [-2.233, 4.31, 12.344], [2.114, 4.399, 12.433], [0.07, 2.148, 12.486], [-1.011, 10.914, 12.692], [-1.526, 6.596, 14.368], [1.056, 8.186, 14.393], [-3.192, 2.496, 14.54], [-4.446, 8.613, 14.653], [-6.591, 4.151, 14.686], [-6.734, 7.034, 14.794], [-4.64, 11.438, 14.789], [-0.725, 3.962, 14.893], [-4.104, 5.534, 14.903], [-1.824, 9.742, 14.873], [-0.487, 1.16, 15.09], [-2.768, 7.616, 16.795], [-4.866, 3.223, 16.748], [2.558, 7.612, 16.975], [0.026, 6.124, 17.022], [-0.275, 9.055, 17.069], [-2.458, 4.722, 17.118], [-5.703, 9.068, 17.21], [-3.177, 10.552, 17.099], [-5.361, 6.17, 17.195], [0.524, 3.268, 17.195], [-2.057, 1.844, 17.285], [-7.894, 4.664, 17.334], [-3.616, 2.564, 19.451], [-1.085, 3.905, 19.497], [-1.358, 6.877, 19.41], [1.265, 8.451, 19.472], [-6.453, 3.992, 19.579], [-3.914, 5.462, 19.658], [-4.28, 8.358, 19.473], [-1.781, 9.774, 19.475], [-0.594, 1.079, 19.616], [-6.786, 6.943, 19.643], [1.474, 5.5, 19.525], [-4.725, 11.245, 19.387], [-0.327, 9.051, 21.794], [-2.151, 1.79, 21.851], [-2.409, 4.758, 21.964], [0.225, 6.158, 22.102], [-3.166, 10.546, 21.883], [-4.942, 3.235, 21.897], [-5.339, 6.163, 22.029], [-2.86, 7.63, 21.767], [2.699, 7.623, 21.911], [-7.922, 4.83, 22.111], [0.403, 3.317, 22.002], [-5.748, 9.069, 21.944]]}}, {"contact_face": "(210)", "contact_strains_percent": [5.1, -5.9], "area_angstrom2": 76.0, "formula": "Al16Au24Ga16Sb35Sc29", "electron_barrier_eV": 0.35, "hole_barrier_eV": 0.49, "interface_energy_J_per_m2": 0.27, "rough_electron_barriers_at_the_semiconductors_upper_and_lower_faces_from_the_field_in_its_middle_eV": [0.22, 0.49], "k_mesh": [4, 4, 1], "largest_force_eV_per_angstrom": 0.062, "relaxation_settled": true, "thickest_mixed_layer_angstrom": 2.4, "contact_atoms": 53, "contact_atoms_over_3.6_angstrom_from_the_semiconductors": 28, "structure_from_the_learned_potential": {"lattice_angstrom": [[-8.716, 0.0, 0.0], [-4.358, -8.716, 0.0], [-2.21, -3.533, 38.696]], "species": ["Sc", "Sc", "Sc", "Au", "Au", "Au", "Sc", "Sc", "Au", "Au", "Sc", "Au", "Sc", "Sc", "Sb", "Sb", "Sc", "Sc", "Sb", "Sb", "Al", "Al", "Al", "Al", "Sb", "Sb", "Sb", "Sb", "Ga", "Ga", "Ga", "Ga", "Sb", "Sb", "Sb", "Sb", "Al", "Al", "Al", "Al", "Sb", "Sb", "Sb", "Sb", "Ga", "Ga", "Ga", "Ga", "Sb", "Sb", "Sb", "Sb", "Al", "Al", "Al", "Al", "Sb", "Sb", "Sb", "Sb", "Ga", "Ga", "Ga", "Ga", "Sb", "Sb", "Sb", "Sb", "Al", "Al", "Al", "Al", "Sb", "Sb", "Sb", "Sb", "Ga", "Ga", "Sc", "Sc", "Sb", "Sb", "Sb", "Ga", "Sc", "Sc", "Ga", "Au", "Au", "Au", "Sc", "Sc", "Sc", "Au", "Au", "Au", "Sc", "Sc", "Sc", "Au", "Au", "Au", "Sc", "Sc", "Sc", "Au", "Au", "Au", "Sc", "Sc", "Sc", "Au", "Au", "Au", "Sc", "Sc", "Sc", "Au", "Au", "Au"], "cartesian_positions_angstrom": [[-6.932, -5.626, -16.684], [-8.56, -2.692, -16.878], [-5.676, -8.592, -16.55], [-9.857, -5.035, -15.8], [-8.604, -7.75, -15.89], [-2.353, -2.296, -15.134], [-5.247, -1.511, -15.021], [-4.172, -4.399, -14.85], [-5.601, -6.728, -14.57], [-7.08, -3.688, -14.744], [-11.305, -7.386, -14.629], [-8.339, -1.107, -14.686], [-8.111, -6.082, -13.376], [-2.108, -0.224, -13.248], [-10.81, -4.992, -12.77], [-9.236, -8.673, -12.571], [-8.909, -2.793, -12.459], [-3.772, -2.665, -12.105], [-12.509, -8.681, -12.083], [-6.185, -4.223, -12.15], [-6.498, -7.093, -10.913], [-6.461, -1.793, -10.766], [-10.97, -6.758, -10.767], [-1.924, -1.1, -10.596], [-8.695, -6.561, -9.331], [-4.222, -2.126, -9.206], [-8.626, -2.24, -9.187], [-4.433, -6.478, -9.233], [-8.728, -4.44, -7.697], [-4.364, -4.335, -7.687], [-4.359, 0.064, -7.686], [0.006, 0.05, -7.707], [-2.179, -4.358, -6.152], [-6.537, -4.358, -6.152], [-6.537, 0.0, -6.152], [-2.179, 0.0, -6.152], [-10.896, -6.537, -4.608], [-6.537, -6.537, -4.608], [-6.537, -2.179, -4.608], [-2.179, -2.179, -4.608], [-8.716, -6.537, -3.064], [-4.358, -6.537, -3.064], [-4.358, -2.179, -3.064], [-8.716, -2.179, -3.064], [-8.716, -4.358, -1.532], [-4.358, -4.358, -1.532], [-4.358, 0.0, -1.532], [0.0, 0.0, -1.532], [-2.179, -4.358, 0.0], [-6.537, -4.358, 0.0], [-6.537, 0.0, 0.0], [-2.179, 0.0, 0.0], [-10.896, -6.537, 1.544], [-6.537, -6.537, 1.544], [-6.537, -2.179, 1.544], [-2.179, -2.179, 1.544], [-8.716, -6.537, 3.088], [-4.358, -6.537, 3.088], [-4.358, -2.179, 3.088], [-8.716, -2.179, 3.088], [-8.716, -4.358, 4.62], [-4.358, -4.358, 4.62], [-4.358, 0.0, 4.62], [0.0, 0.0, 4.62], [-2.179, -4.358, 6.152], [-6.537, -4.358, 6.152], [-6.537, 0.0, 6.152], [-2.179, 0.0, 6.152], [-10.966, -6.504, 7.7], [-6.487, -6.544, 7.652], [-6.616, -2.189, 7.66], [-2.136, -2.208, 7.721], [-8.698, -6.252, 9.041], [-4.442, -2.346, 9.218], [-4.406, -6.286, 9.303], [-8.656, -2.457, 9.46], [-8.835, -8.573, 10.197], [-13.07, -8.696, 10.416], [-2.398, -2.212, 11.277], [-7.908, -4.79, 11.431], [-6.711, -8.13, 11.89], [-10.802, -4.956, 11.882], [-10.807, -8.382, 11.994], [-5.193, -2.794, 12.037], [-4.479, -6.399, 12.393], [-7.704, -1.893, 13.184], [-6.115, -4.495, 13.615], [-9.299, -3.96, 14.007], [-7.804, -6.554, 13.902], [-1.619, -1.226, 14.016], [-4.434, -0.539, 13.928], [-3.363, -3.499, 14.251], [-10.543, -6.551, 14.504], [-12.271, -8.648, 15.262], [-5.965, -2.481, 15.306], [-4.455, -5.809, 15.401], [-6.172, -7.903, 15.914], [-7.606, -4.868, 16.03], [-9.207, -2.196, 16.349], [-3.388, -1.463, 16.523], [-8.847, -7.308, 16.751], [-10.623, -4.597, 16.676], [-6.156, -0.801, 17.373], [-12.014, -6.817, 17.76], [-4.614, -3.815, 17.451], [-0.602, -0.293, 18.464], [-6.134, -6.14, 18.173], [-7.299, -3.222, 18.268], [-7.608, -8.527, 19.044], [-9.06, -5.479, 18.964], [-1.939, -2.764, 19.265], [-10.26, -7.978, 19.697], [-3.743, -4.988, 19.872], [-4.836, -2.122, 19.731], [-5.042, -7.306, 20.856], [-6.372, -4.416, 20.616], [-7.733, -1.424, 20.527], [-7.874, -6.7, 21.364], [-9.119, -3.813, 21.532], [-1.702, -1.109, 21.672]]}, "structure_relaxed_in_r2scan": {"lattice_angstrom": [[-8.716, 0.0, 0.0], [-4.358, -8.716, 0.0], [-2.244, -3.56, 38.697]], "species": ["Sc", "Sc", "Sc", "Au", "Au", "Au", "Sc", "Sc", "Au", "Au", "Sc", "Au", "Sc", "Sc", "Sb", "Sb", "Sc", "Sc", "Sb", "Sb", "Al", "Al", "Al", "Al", "Sb", "Sb", "Sb", "Sb", "Ga", "Ga", "Ga", "Ga", "Sb", "Sb", "Sb", "Sb", "Al", "Al", "Al", "Al", "Sb", "Sb", "Sb", "Sb", "Ga", "Ga", "Ga", "Ga", "Sb", "Sb", "Sb", "Sb", "Al", "Al", "Al", "Al", "Sb", "Sb", "Sb", "Sb", "Ga", "Ga", "Ga", "Ga", "Sb", "Sb", "Sb", "Sb", "Al", "Al", "Al", "Al", "Sb", "Sb", "Sb", "Sb", "Ga", "Ga", "Sc", "Sc", "Sb", "Sb", "Sb", "Ga", "Sc", "Sc", "Ga", "Au", "Au", "Au", "Sc", "Sc", "Sc", "Au", "Au", "Au", "Sc", "Sc", "Sc", "Au", "Au", "Au", "Sc", "Sc", "Sc", "Au", "Au", "Au", "Sc", "Sc", "Sc", "Au", "Au", "Au", "Sc", "Sc", "Sc", "Au", "Au", "Au"], "cartesian_positions_angstrom": [[-6.923, -5.608, -16.671], [-8.563, -2.677, -16.888], [-5.652, -8.561, -16.54], [-9.845, -5.014, -15.792], [-8.642, -7.688, -15.935], [-2.328, -2.287, -15.167], [-5.204, -1.458, -15.039], [-4.167, -4.371, -14.898], [-5.594, -6.72, -14.539], [-7.061, -3.661, -14.751], [-11.274, -7.376, -14.602], [-8.329, -1.08, -14.703], [-8.124, -6.095, -13.424], [-2.098, -0.247, -13.223], [-10.808, -4.972, -12.773], [-9.216, -8.681, -12.549], [-8.906, -2.772, -12.468], [-3.794, -2.667, -12.098], [-12.5, -8.701, -12.119], [-6.201, -4.237, -12.17], [-6.533, -7.142, -10.9], [-6.473, -1.821, -10.814], [-10.963, -6.786, -10.791], [-1.932, -1.124, -10.576], [-8.71, -6.558, -9.312], [-4.248, -2.138, -9.199], [-8.612, -2.211, -9.163], [-4.441, -6.487, -9.25], [-8.731, -4.426, -7.691], [-4.365, -4.347, -7.689], [-4.36, 0.063, -7.683], [0.013, 0.063, -7.694], [-2.179, -4.358, -6.152], [-6.537, -4.358, -6.152], [-6.537, 0.0, -6.152], [-2.179, 0.0, -6.152], [-10.896, -6.537, -4.608], [-6.537, -6.537, -4.608], [-6.537, -2.179, -4.608], [-2.179, -2.179, -4.608], [-8.716, -6.537, -3.064], [-4.358, -6.537, -3.064], [-4.358, -2.179, -3.064], [-8.716, -2.179, -3.064], [-8.716, -4.358, -1.532], [-4.358, -4.358, -1.532], [-4.358, 0.0, -1.532], [0.0, 0.0, -1.532], [-2.179, -4.358, 0.0], [-6.537, -4.358, 0.0], [-6.537, 0.0, 0.0], [-2.179, 0.0, 0.0], [-10.896, -6.537, 1.544], [-6.537, -6.537, 1.544], [-6.537, -2.179, 1.544], [-2.179, -2.179, 1.544], [-8.716, -6.537, 3.088], [-4.358, -6.537, 3.088], [-4.358, -2.179, 3.088], [-8.716, -2.179, 3.088], [-8.716, -4.358, 4.62], [-4.358, -4.358, 4.62], [-4.358, 0.0, 4.62], [0.0, 0.0, 4.62], [-2.179, -4.358, 6.152], [-6.537, -4.358, 6.152], [-6.537, 0.0, 6.152], [-2.179, 0.0, 6.152], [-10.952, -6.506, 7.703], [-6.466, -6.546, 7.656], [-6.6, -2.185, 7.682], [-2.142, -2.2, 7.732], [-8.675, -6.271, 9.054], [-4.424, -2.363, 9.236], [-4.38, -6.267, 9.302], [-8.666, -2.443, 9.452], [-8.824, -8.591, 10.218], [-13.071, -8.685, 10.393], [-2.409, -2.203, 11.328], [-7.91, -4.767, 11.449], [-6.689, -8.119, 11.902], [-10.766, -4.946, 11.883], [-10.814, -8.364, 12.004], [-5.241, -2.812, 12.073], [-4.428, -6.403, 12.413], [-7.71, -1.86, 13.21], [-6.076, -4.566, 13.681], [-9.285, -3.934, 14.033], [-7.877, -6.531, 13.856], [-1.637, -1.225, 14.019], [-4.44, -0.533, 13.954], [-3.372, -3.496, 14.244], [-10.557, -6.561, 14.541], [-12.279, -8.655, 15.323], [-6.003, -2.487, 15.315], [-4.408, -5.823, 15.406], [-6.185, -7.874, 15.895], [-7.616, -4.894, 16.054], [-9.198, -2.192, 16.36], [-3.39, -1.431, 16.524], [-8.844, -7.31, 16.8], [-10.644, -4.606, 16.675], [-6.152, -0.813, 17.39], [-12.014, -6.816, 17.779], [-4.596, -3.806, 17.446], [-0.685, -0.268, 18.45], [-6.105, -6.145, 18.16], [-7.246, -3.25, 18.242], [-7.638, -8.519, 19.05], [-9.055, -5.472, 18.972], [-1.972, -2.748, 19.288], [-10.247, -7.974, 19.691], [-3.805, -4.981, 19.892], [-4.86, -2.135, 19.758], [-5.096, -7.309, 20.867], [-6.402, -4.415, 20.63], [-7.758, -1.423, 20.494], [-7.922, -6.69, 21.373], [-9.157, -3.807, 21.543], [-1.656, -1.138, 21.726]]}}, {"contact_face": "(100)", "contact_strains_percent": [-4.0, -4.0], "area_angstrom2": 95.0, "formula": "Al20Au36Ga19Sb45Sc39", "electron_barrier_eV": 0.45, "hole_barrier_eV": 0.4, "interface_energy_J_per_m2": 0.36, "k_mesh": [4, 4, 1], "largest_force_eV_per_angstrom": 0.077, "relaxation_settled": true, "thickest_mixed_layer_angstrom": 0.7, "contact_atoms": 75, "contact_atoms_over_3.6_angstrom_from_the_semiconductors": 49, "structure_from_the_learned_potential": {"lattice_angstrom": [[4.358, 8.716, 0.0], [-8.716, 4.358, 0.0], [-0.36, -3.973, 41.135]], "species": ["Au", "Au", "Au", "Au", "Au", "Au", "Au", "Au", "Au", "Sc", "Sc", "Sc", "Sc", "Sc", "Sc", "Sb", "Sc", "Sb", "Sb", "Sb", "Sb", "Al", "Sb", "Al", "Al", "Al", "Al", "Sb", "Sb", "Sb", "Sb", "Sb", "Ga", "Ga", "Ga", "Ga", "Ga", "Sb", "Sb", "Sb", "Sb", "Sb", "Al", "Al", "Al", "Al", "Al", "Sb", "Sb", "Sb", "Sb", "Sb", "Ga", "Ga", "Ga", "Ga", "Ga", "Sb", "Sb", "Sb", "Sb", "Sb", "Al", "Al", "Al", "Al", "Al", "Sb", "Sb", "Sb", "Sb", "Sb", "Ga", "Ga", "Ga", "Ga", "Ga", "Sb", "Sb", "Sb", "Sb", "Sb", "Al", "Al", "Al", "Al", "Al", "Sb", "Sb", "Sb", "Sb", "Sb", "Ga", "Ga", "Ga", "Sb", "Sb", "Sc", "Sc", "Sb", "Sc", "Sc", "Sb", "Sc", "Ga", "Au", "Au", "Au", "Au", "Au", "Au", "Au", "Au", "Au", "Sc", "Sc", "Sc", "Sc", "Sc", "Sc", "Sc", "Sc", "Sc", "Au", "Au", "Au", "Au", "Au", "Au", "Au", "Au", "Au", "Sc", "Sc", "Sc", "Sc", "Sc", "Sc", "Sc", "Sc", "Sc", "Au", "Au", "Au", "Au", "Au", "Au", "Au", "Au", "Au", "Sc", "Sc", "Sc", "Sc", "Sc", "Sc", "Sc", "Sc", "Sc"], "cartesian_positions_angstrom": [[-3.727, 2.036, -16.244], [2.505, 5.984, -15.742], [-5.073, 5.872, -16.017], [0.333, 3.118, -15.963], [-3.502, 9.175, -15.909], [-2.198, 11.798, -15.915], [-2.275, 4.573, -16.0], [-1.109, 7.245, -15.859], [-0.401, 0.139, -15.729], [-0.778, 9.466, -14.318], [-4.496, 3.905, -14.194], [0.173, 5.227, -14.15], [-1.843, 1.992, -14.116], [-7.143, 6.064, -13.998], [-3.595, 7.229, -13.976], [1.626, 7.789, -13.716], [-4.092, 11.076, -13.725], [-2.254, 4.755, -12.608], [-6.165, 8.52, -12.569], [-6.392, 4.114, -12.038], [-2.218, 8.937, -11.996], [-3.752, 2.238, -11.867], [-1.267, 0.838, -11.516], [2.254, 6.779, -11.097], [-6.47, 6.537, -10.727], [-2.227, 6.606, -10.701], [-2.36, 10.903, -10.252], [0.087, 6.564, -9.403], [0.022, 2.189, -9.277], [-4.319, 2.202, -9.193], [-4.34, 6.538, -9.152], [-4.648, 10.908, -9.085], [-4.353, 4.364, -7.66], [-4.372, 8.714, -7.642], [-0.005, 0.069, -7.673], [-0.003, 4.415, -7.758], [0.031, 8.679, -7.737], [-6.537, 4.358, -6.152], [2.179, 4.358, -6.152], [2.179, 8.716, -6.152], [-2.179, 4.358, -6.152], [-2.179, 8.716, -6.152], [-2.179, 10.896, -4.608], [-6.537, 6.537, -4.608], [2.179, 6.537, -4.608], [-2.179, 2.179, -4.608], [-2.179, 6.537, -4.608], [-4.358, 2.179, -3.064], [-4.358, 6.537, -3.064], [-4.358, 10.896, -3.064], [0.0, 2.179, -3.064], [0.0, 6.537, -3.064], [-4.358, 4.358, -1.532], [-4.358, 8.716, -1.532], [0.0, 0.0, -1.532], [0.0, 4.358, -1.532], [0.0, 8.716, -1.532], [-6.537, 4.358, 0.0], [2.179, 4.358, 0.0], [2.179, 8.716, 0.0], [-2.179, 4.358, 0.0], [-2.179, 8.716, 0.0], [-2.179, 10.896, 1.544], [-6.537, 6.537, 1.544], [2.179, 6.537, 1.544], [-2.179, 2.179, 1.544], [-2.179, 6.537, 1.544], [-4.358, 2.179, 3.088], [-4.358, 6.537, 3.088], [-4.358, 10.896, 3.088], [0.0, 2.179, 3.088], [0.0, 6.537, 3.088], [-4.358, 4.358, 4.62], [-4.358, 8.716, 4.62], [0.0, 0.0, 4.62], [0.0, 4.358, 4.62], [0.0, 8.716, 4.62], [-6.537, 4.358, 6.152], [2.179, 4.358, 6.152], [2.179, 8.716, 6.152], [-2.179, 4.358, 6.152], [-2.179, 8.716, 6.152], [-2.099, 10.899, 7.653], [-6.558, 6.538, 7.734], [2.078, 6.543, 7.651], [-2.132, 2.181, 7.734], [-2.235, 6.522, 7.707], [-4.368, 10.959, 9.077], [-0.043, 6.276, 9.216], [-4.346, 2.484, 9.237], [-4.395, 6.247, 9.293], [0.032, 2.332, 9.352], [0.029, 8.74, 10.181], [-4.391, 8.66, 10.367], [-8.337, 4.366, 10.691], [2.135, 8.664, 12.028], [-2.099, 8.78, 12.059], [-0.006, 6.431, 12.13], [-4.224, 2.387, 12.183], [-6.569, 8.668, 12.238], [-0.159, 2.26, 12.34], [-4.437, 6.489, 12.274], [-2.209, 4.476, 12.194], [-4.333, 10.811, 12.348], [-6.533, 4.249, 12.708], [-6.745, 6.362, 14.4], [-2.63, 7.863, 14.646], [1.602, 9.429, 14.626], [-1.199, 10.796, 14.644], [-5.376, 9.331, 14.69], [-3.981, 5.006, 14.653], [-3.963, 12.198, 14.73], [-1.284, 3.58, 14.693], [0.202, 6.508, 14.855], [-0.455, 8.682, 16.393], [2.49, 7.192, 16.244], [-3.335, 10.034, 16.416], [-1.935, 5.755, 16.418], [1.034, 4.19, 16.134], [-4.732, 7.148, 16.359], [-3.375, 2.769, 16.371], [-0.432, 1.393, 16.157], [-6.178, 4.311, 16.25], [-1.175, 10.817, 18.233], [1.807, 9.333, 18.195], [-4.052, 12.325, 17.99], [-2.556, 7.939, 18.318], [0.353, 6.402, 18.028], [-5.614, 9.344, 18.098], [-4.042, 4.917, 18.228], [-1.137, 3.527, 18.119], [-7.026, 6.48, 18.058], [-0.367, 8.6, 19.925], [2.506, 7.154, 19.898], [-3.402, 10.118, 19.958], [-1.848, 5.688, 19.946], [1.02, 4.259, 19.896], [-4.812, 7.167, 19.846], [-3.296, 2.805, 19.974], [-0.392, 1.353, 19.871], [-6.285, 4.305, 19.876], [-1.254, 10.982, 21.691], [1.91, 9.383, 21.677], [-3.966, 12.316, 21.792], [-2.672, 7.885, 21.617], [0.359, 6.266, 21.762], [-5.616, 9.264, 21.74], [-4.165, 4.983, 21.713], [-0.994, 3.527, 21.793], [-6.964, 6.464, 21.675], [-0.439, 8.702, 23.186], [2.497, 7.126, 23.376], [-3.338, 10.049, 23.524], [-1.854, 5.69, 23.422], [1.047, 4.238, 24.004], [-4.792, 7.158, 23.405], [-3.35, 2.831, 23.432], [-0.318, 1.386, 23.523], [-6.228, 4.225, 23.778]]}, "structure_relaxed_in_r2scan": {"lattice_angstrom": [[4.358, 8.716, 0.0], [-8.716, 4.358, 0.0], [-0.343, -3.967, 41.09]], "species": ["Au", "Au", "Au", "Au", "Au", "Au", "Au", "Au", "Au", "Sc", "Sc", "Sc", "Sc", "Sc", "Sc", "Sb", "Sc", "Sb", "Sb", "Sb", "Sb", "Al", "Sb", "Al", "Al", "Al", "Al", "Sb", "Sb", "Sb", "Sb", "Sb", "Ga", "Ga", "Ga", "Ga", "Ga", "Sb", "Sb", "Sb", "Sb", "Sb", "Al", "Al", "Al", "Al", "Al", "Sb", "Sb", "Sb", "Sb", "Sb", "Ga", "Ga", "Ga", "Ga", "Ga", "Sb", "Sb", "Sb", "Sb", "Sb", "Al", "Al", "Al", "Al", "Al", "Sb", "Sb", "Sb", "Sb", "Sb", "Ga", "Ga", "Ga", "Ga", "Ga", "Sb", "Sb", "Sb", "Sb", "Sb", "Al", "Al", "Al", "Al", "Al", "Sb", "Sb", "Sb", "Sb", "Sb", "Ga", "Ga", "Ga", "Sb", "Sb", "Sc", "Sc", "Sb", "Sc", "Sc", "Sb", "Sc", "Ga", "Au", "Au", "Au", "Au", "Au", "Au", "Au", "Au", "Au", "Sc", "Sc", "Sc", "Sc", "Sc", "Sc", "Sc", "Sc", "Sc", "Au", "Au", "Au", "Au", "Au", "Au", "Au", "Au", "Au", "Sc", "Sc", "Sc", "Sc", "Sc", "Sc", "Sc", "Sc", "Sc", "Au", "Au", "Au", "Au", "Au", "Au", "Au", "Au", "Au", "Sc", "Sc", "Sc", "Sc", "Sc", "Sc", "Sc", "Sc", "Sc"], "cartesian_positions_angstrom": [[-3.733, 2.007, -16.235], [2.515, 5.986, -15.719], [-5.084, 5.869, -15.985], [0.308, 3.115, -15.911], [-3.538, 9.144, -15.923], [-2.2, 11.765, -15.93], [-2.319, 4.57, -15.987], [-1.113, 7.239, -15.882], [-0.4, 0.135, -15.696], [-0.753, 9.409, -14.324], [-4.528, 3.885, -14.203], [0.175, 5.278, -14.166], [-1.855, 2.03, -14.121], [-7.149, 6.054, -13.99], [-3.577, 7.202, -13.985], [1.707, 7.795, -13.717], [-4.033, 11.078, -13.762], [-2.244, 4.728, -12.611], [-6.168, 8.521, -12.573], [-6.387, 4.127, -12.017], [-2.221, 8.924, -11.993], [-3.77, 2.217, -11.883], [-1.257, 0.859, -11.506], [2.236, 6.757, -11.079], [-6.476, 6.548, -10.723], [-2.206, 6.581, -10.701], [-2.349, 10.902, -10.263], [0.089, 6.577, -9.376], [0.016, 2.203, -9.262], [-4.312, 2.202, -9.198], [-4.34, 6.531, -9.161], [-4.641, 10.907, -9.096], [-4.351, 4.369, -7.661], [-4.375, 8.704, -7.647], [-0.007, 0.07, -7.671], [-0.002, 4.425, -7.743], [0.027, 8.692, -7.727], [-6.537, 4.358, -6.152], [2.179, 4.358, -6.152], [2.179, 8.716, -6.152], [-2.179, 4.358, -6.152], [-2.179, 8.716, -6.152], [-2.179, 10.896, -4.608], [-6.537, 6.537, -4.608], [2.179, 6.537, -4.608], [-2.179, 2.179, -4.608], [-2.179, 6.537, -4.608], [-4.358, 2.179, -3.064], [-4.358, 6.537, -3.064], [-4.358, 10.896, -3.064], [0.0, 2.179, -3.064], [0.0, 6.537, -3.064], [-4.358, 4.358, -1.532], [-4.358, 8.716, -1.532], [0.0, 0.0, -1.532], [0.0, 4.358, -1.532], [0.0, 8.716, -1.532], [-6.537, 4.358, 0.0], [2.179, 4.358, 0.0], [2.179, 8.716, 0.0], [-2.179, 4.358, 0.0], [-2.179, 8.716, 0.0], [-2.179, 10.896, 1.544], [-6.537, 6.537, 1.544], [2.179, 6.537, 1.544], [-2.179, 2.179, 1.544], [-2.179, 6.537, 1.544], [-4.358, 2.179, 3.088], [-4.358, 6.537, 3.088], [-4.358, 10.896, 3.088], [0.0, 2.179, 3.088], [0.0, 6.537, 3.088], [-4.358, 4.358, 4.62], [-4.358, 8.716, 4.62], [0.0, 0.0, 4.62], [0.0, 4.358, 4.62], [0.0, 8.716, 4.62], [-6.537, 4.358, 6.152], [2.179, 4.358, 6.152], [2.179, 8.716, 6.152], [-2.179, 4.358, 6.152], [-2.179, 8.716, 6.152], [-2.091, 10.895, 7.664], [-6.553, 6.542, 7.748], [2.08, 6.546, 7.656], [-2.128, 2.167, 7.748], [-2.235, 6.531, 7.711], [-4.365, 10.979, 9.086], [-0.047, 6.271, 9.221], [-4.341, 2.455, 9.264], [-4.388, 6.292, 9.313], [0.036, 2.32, 9.372], [0.026, 8.718, 10.19], [-4.401, 8.695, 10.375], [-8.295, 4.363, 10.7], [2.145, 8.642, 12.027], [-2.121, 8.794, 12.108], [-0.036, 6.46, 12.161], [-4.22, 2.292, 12.234], [-6.608, 8.676, 12.264], [-0.199, 2.274, 12.374], [-4.343, 6.602, 12.337], [-2.248, 4.464, 12.21], [-4.399, 10.826, 12.363], [-6.564, 4.19, 12.857], [-6.727, 6.389, 14.312], [-2.633, 7.863, 14.672], [1.612, 9.41, 14.615], [-1.143, 10.834, 14.711], [-5.382, 9.359, 14.702], [-4.005, 5.004, 14.636], [-3.977, 12.154, 14.772], [-1.266, 3.586, 14.717], [0.208, 6.49, 14.871], [-0.434, 8.67, 16.409], [2.469, 7.214, 16.278], [-3.327, 10.025, 16.422], [-1.939, 5.757, 16.42], [1.042, 4.188, 16.181], [-4.753, 7.163, 16.342], [-3.335, 2.743, 16.379], [-0.409, 1.384, 16.151], [-6.187, 4.351, 16.267], [-1.17, 10.829, 18.188], [1.81, 9.345, 18.231], [-4.043, 12.31, 17.964], [-2.538, 7.923, 18.329], [0.332, 6.412, 18.062], [-5.607, 9.349, 18.059], [-4.048, 4.912, 18.18], [-1.142, 3.534, 18.094], [-7.018, 6.472, 18.087], [-0.366, 8.612, 19.922], [2.518, 7.149, 19.884], [-3.386, 10.113, 19.922], [-1.853, 5.676, 19.94], [1.024, 4.264, 19.881], [-4.806, 7.165, 19.816], [-3.31, 2.806, 19.958], [-0.392, 1.357, 19.853], [-6.285, 4.292, 19.872], [-1.276, 10.978, 21.678], [1.92, 9.371, 21.627], [-3.987, 12.322, 21.794], [-2.686, 7.892, 21.621], [0.362, 6.282, 21.728], [-5.583, 9.272, 21.71], [-4.166, 4.995, 21.692], [-0.987, 3.496, 21.771], [-6.968, 6.465, 21.611], [-0.426, 8.708, 23.165], [2.501, 7.126, 23.349], [-3.345, 10.055, 23.492], [-1.845, 5.68, 23.378], [1.041, 4.234, 23.874], [-4.81, 7.152, 23.363], [-3.344, 2.825, 23.372], [-0.303, 1.376, 23.508], [-6.228, 4.221, 23.73]]}}], "notes_on_the_results": {"notes": ["in cells 1, 2 and 4 the two interfaces together are rich in the semiconductor's anions, as the search could choose among a face's endings and add atoms; a real contact with fewer to draw on could have another barrier", "in 3 of its 4 cells the two crystals have mixed, so the interface isn't abrupt: the barrier there is that of the mixed layer found, and not of the contact's own crystal and face, and the interface energy includes the heat of that reaction, as far as this thin cell and short search let it go", "the search could add or remove atoms at the chemical potentials given, as if from a reservoir, and the interface energy includes what that gained; had the two crystals been their only source, with pure elements left over or the alloy's proportions shifted, the same cells would give 0.81 J/m², or less if those elements reacted in turn", "along (001) this ordered alloy is a stack of pure planes, and the search tried only three of each face's four endings, so which parent compound's layer meets the contact, and a surplus of up to a plane, may come from that limit or from only a slight preference"]}, "run_times": ["structure search with the learned potential PET-MAD, 4 runs (120 to 161 atoms): 654 to 1,055 s each on 16 vCPUs (AMD EPYC).", "r²SCAN relaxation in our DFT code, 4 runs (120 to 161 atoms): 101 to 234 s each on 16 vCPUs (AMD EPYC, Intel Xeon).", "r²SCAN single point in our DFT code (161 atoms): 662 s on 60 vCPUs (AMD EPYC).", "r²SCAN single point in our DFT code, 2 runs (159 to 160 atoms): 153 to 257 s each on 60 vCPUs (AMD EPYC).", "r²SCAN single point in our DFT code (120 atoms): 176 s on 16 vCPUs (AMD EPYC)."]}